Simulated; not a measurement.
{"series": "Adatoms on Rh(111)", "what_changes": "the adatom", "about": "These values are gathered from the members' own records, and the series may have further members that aren't given here. A pair of members is compared in the methods that have both. The methods disagree on it if two put it in opposite orders, each by more than any stated margin, and it's otherwise too close to tell if one is within that margin. Signs are counted likewise. A percentage is null where the mean size is within the margin. Agreement between methods doesn't show that they're right.", "quantities": [{"quantity": "barrier for hopping, in the easiest direction, in eV", "methods_and_checks": ["Plane-wave PAW in the DFT code. Sites and paths were searched on a learned potential that was corrected to each member's first method, and were converged in every semilocal one, while any hybrid's values are single points. A barrier for hopping is the highest saddle on the lowest route that was found from the adatom's lowest site to a copy of it, less that site's energy. On flat faces, mostly of metals, r²SCAN+rVV10's barriers have a median error of 26% against 87 measurements, which misses our mark of 20%."], "members": [{"member": "H", "note": "Its own record lists a doubt.", "PBEsol": 0.121, "r²SCAN+rVV10": 0.114, "RPBE": 0.103}, {"member": "B", "note": "Its own record lists a doubt.", "PBEsol": 0.509, "r²SCAN+rVV10": 0.495, "RPBE": 0.478}, {"member": "C", "note": "Its own record lists a doubt.", "PBEsol": 0.738, "r²SCAN+rVV10": 0.694, "RPBE": 0.671}, {"member": "N", "note": "Its own record lists a doubt.", "PBEsol": 0.764, "r²SCAN+rVV10": 0.755, "RPBE": 0.674}, {"member": "O", "note": "Its own record lists a doubt.", "PBEsol": 0.524, "r²SCAN+rVV10": 0.539, "RPBE": 0.437}, {"member": "F", "note": "Its own record lists a doubt.", "PBEsol": 0.156, "r²SCAN+rVV10": 0.157, "RPBE": 0.065}, {"member": "Na", "note": "Its own record lists a doubt.", "PBEsol": 0.015, "r²SCAN+rVV10": 0.013, "RPBE": 0.014}, {"member": "Mg", "note": "Its own record lists a doubt.", "PBEsol": 0.084, "r²SCAN+rVV10": 0.086, "RPBE": 0.077}, {"member": "Al", "note": "Its own record lists a doubt.", "PBEsol": 0.205, "r²SCAN+rVV10": 0.212, "RPBE": 0.188}, {"member": "Si", "note": "Its own record lists a doubt.", "PBEsol": 0.319, "r²SCAN+rVV10": 0.341, "RPBE": 0.304}, {"member": "P", "note": "Its own record lists a doubt.", "PBEsol": 0.44, "r²SCAN+rVV10": 0.465, "RPBE": 0.431}, {"member": "S", "note": "Its own record lists a doubt.", "PBEsol": 0.505, "r²SCAN+rVV10": 0.502, "RPBE": 0.472}, {"member": "Cl", "note": "Its own record lists a doubt.", "PBEsol": 0.201, "r²SCAN+rVV10": 0.159, "RPBE": 0.12}, {"member": "Ti", "note": "Its own record lists a doubt.", "PBEsol": 0.313, "r²SCAN+rVV10": 0.312, "RPBE": 0.282}, {"member": "V", "note": "Its own record lists a doubt.", "PBEsol": 0.405, "r²SCAN+rVV10": 0.364, "RPBE": 0.373}, {"member": "Cr", "note": "Its own record lists a doubt.", "PBEsol": 0.178, "r²SCAN+rVV10": 0.105, "RPBE": 0.115}, {"member": "Mn", "note": "Its own record lists a doubt.", "PBEsol": 0.14, "r²SCAN+rVV10": 0.113, "RPBE": 0.113}, {"member": "Fe", "note": "Its own record lists a doubt.", "PBEsol": 0.207, "r²SCAN+rVV10": 0.194, "RPBE": 0.176}, {"member": "Co", "note": "Its own record lists a doubt.", "PBEsol": 0.208, "r²SCAN+rVV10": 0.128, "RPBE": 0.159}, {"member": "Ni", "note": "Its own record lists a doubt.", "PBEsol": 0.147, "r²SCAN+rVV10": 0.187, "RPBE": 0.139}, {"member": "Cu", "note": "Its own record lists a doubt.", "PBEsol": 0.121, "r²SCAN+rVV10": 0.12, "RPBE": 0.101}, {"member": "Zn", "note": "Its own record lists a doubt.", "PBEsol": 0.112, "r²SCAN+rVV10": 0.107, "RPBE": 0.084}, {"member": "Ge", "note": "Its own record lists a doubt.", "PBEsol": 0.212, "r²SCAN+rVV10": 0.23, "RPBE": 0.191}, {"member": "Y", "note": "Its own record lists a doubt.", "PBEsol": 0.183, "r²SCAN+rVV10": 0.178, "RPBE": 0.162}, {"member": "Zr", "note": "Its own record lists a doubt.", "PBEsol": 0.302, "r²SCAN+rVV10": 0.299, "RPBE": 0.273}, {"member": "Nb", "note": "Its own record lists a doubt.", "PBEsol": 0.392, "r²SCAN+rVV10": 0.388, "RPBE": 0.362}, {"member": "Mo", "note": "Its own record lists a doubt.", "PBEsol": 0.448, "r²SCAN+rVV10": 0.437, "RPBE": 0.419}, {"member": "Ru", "note": "Its own record lists a doubt.", "PBEsol": 0.228, "r²SCAN+rVV10": 0.14, "RPBE": 0.179}, {"member": "Rh", "note": "Its own record lists a doubt.", "PBEsol": 0.144, "r²SCAN+rVV10": 0.134, "RPBE": 0.126}, {"member": "Pd", "note": "Its own record lists a doubt.", "PBEsol": 0.131, "r²SCAN+rVV10": 0.132, "RPBE": 0.11}, {"member": "Ag", "note": "Its own record lists a doubt.", "PBEsol": 0.092, "r²SCAN+rVV10": 0.086, "RPBE": 0.068}, {"member": "In", "note": "Its own record lists a doubt.", "PBEsol": 0.081, "r²SCAN+rVV10": 0.082, "RPBE": 0.052}, {"member": "Sn", "note": "Its own record lists a doubt.", "PBEsol": 0.124, "r²SCAN+rVV10": 0.135, "RPBE": 0.11}, {"member": "Sb", "note": "Its own record lists a doubt.", "PBEsol": 0.214, "r²SCAN+rVV10": 0.233, "RPBE": 0.21}, {"member": "Hf", "note": "Its own record lists a doubt.", "PBEsol": 0.324, "r²SCAN+rVV10": 0.327, "RPBE": 0.296}, {"member": "Ta", "note": "Its own record lists a doubt.", "PBEsol": 0.415, "r²SCAN+rVV10": 0.417, "RPBE": 0.385}, {"member": "W", "note": "Its own record lists a doubt.", "PBEsol": 0.466, "r²SCAN+rVV10": 0.463, "RPBE": 0.435}, {"member": "Re", "note": "Its own record lists a doubt.", "PBEsol": 0.481, "r²SCAN+rVV10": 0.468, "RPBE": 0.445}, {"member": "Os", "note": "Its own record lists a doubt.", "PBEsol": 0.383, "r²SCAN+rVV10": 0.232, "RPBE": 0.294}, {"member": "Ir", "note": "Its own record lists a doubt.", "PBEsol": 0.222, "r²SCAN+rVV10": 0.197, "RPBE": 0.204}, {"member": "Pt", "note": "Its own record lists a doubt.", "PBEsol": 0.191, "r²SCAN+rVV10": 0.2, "RPBE": 0.173}, {"member": "Au", "note": "Its own record lists a doubt.", "PBEsol": 0.139, "r²SCAN+rVV10": 0.131, "RPBE": 0.109}, {"member": "Pb", "note": "Its own record lists a doubt.", "PBEsol": 0.084, "r²SCAN+rVV10": 0.091, "RPBE": 0.074}, {"member": "Bi", "note": "Its own record lists a doubt.", "PBEsol": 0.167, "r²SCAN+rVV10": 0.178, "RPBE": 0.158}], "agreement": {"margin": 0.02, "all methods": {"on_each_member's_sign": {"agree": 43, "disagree": 0, "too_close_to_tell": 1}, "on_each_pair's_order": {"agree": 770, "disagree": 32, "too_close_to_tell": 144}}, "r²SCAN+rVV10 against PBEsol": {"on_each_member's_sign": {"agree": 43, "disagree": 0, "too_close_to_tell": 1}, "on_each_pair's_order": {"agree": 795, "disagree": 21, "too_close_to_tell": 130}, "mean_difference": -0.0112, "mean_absolute_difference_as_percent_of_the_mean_size": 7.5, "mean_absolute_difference_in_changes_between_members_as_percent_of_their_mean_size": 16.8}, "RPBE against PBEsol": {"on_each_member's_sign": {"agree": 43, "disagree": 0, "too_close_to_tell": 1}, "on_each_pair's_order": {"agree": 808, "disagree": 6, "too_close_to_tell": 132}, "mean_difference": -0.0324, "mean_absolute_difference_as_percent_of_the_mean_size": 12.0, "mean_absolute_difference_in_changes_between_members_as_percent_of_their_mean_size": 13.1}}}, {"quantity": "adsorption energy, in eV", "methods_and_checks": ["Plane-wave PAW in the DFT code. Sites and paths were searched on a learned potential that was corrected to each member's first method, and were converged in every semilocal one, while any hybrid's values are single points. An adsorption energy is from the clean slab and the free atom, and is negative where the atom binds. Against 26 measured adsorption energies of metal atoms, nearly all on metals, r²SCAN+rVV10's median error is 26% (0.53 eV; always guessing the measured median gives 15%), and it binds too strongly in 21. That misses our mark of 10%."], "members": [{"member": "H", "note": "Its own record lists a doubt.", "PBEsol": -3.05, "r²SCAN+rVV10": -2.954, "RPBE": -2.67}, {"member": "B", "note": "Its own record lists a doubt.", "PBEsol": -6.908, "r²SCAN+rVV10": -6.593, "RPBE": -6.041}, {"member": "C", "note": "Its own record lists a doubt.", "PBEsol": -7.965, "r²SCAN+rVV10": -7.357, "RPBE": -6.999}, {"member": "N", "note": "Its own record lists a doubt.", "PBEsol": -6.089, "r²SCAN+rVV10": -5.338, "RPBE": -5.176}, {"member": "O", "note": "Its own record lists a doubt.", "PBEsol": -5.62, "r²SCAN+rVV10": -5.048, "RPBE": -4.634}, {"member": "F", "note": "Its own record lists a doubt.", "PBEsol": -3.938, "r²SCAN+rVV10": -3.73, "RPBE": -3.298}, {"member": "Na", "note": "Its own record lists a doubt.", "PBEsol": -2.58, "r²SCAN+rVV10": -2.611, "RPBE": -2.135}, {"member": "Mg", "note": "Its own record lists a doubt.", "PBEsol": -2.733, "r²SCAN+rVV10": -2.827, "RPBE": -2.074}, {"member": "Al", "note": "Its own record lists a doubt.", "PBEsol": -4.751, "r²SCAN+rVV10": -4.746, "RPBE": -3.955}, {"member": "Si", "note": "Its own record lists a doubt.", "PBEsol": -6.226, "r²SCAN+rVV10": -6.084, "RPBE": -5.331}, {"member": "P", "note": "Its own record lists a doubt.", "PBEsol": -6.062, "r²SCAN+rVV10": -5.747, "RPBE": -5.104}, {"member": "S", "note": "Its own record lists a doubt.", "PBEsol": -6.028, "r²SCAN+rVV10": -5.705, "RPBE": -4.999}, {"member": "Cl", "note": "Its own record lists a doubt.", "PBEsol": -3.875, "r²SCAN+rVV10": -3.766, "RPBE": -3.04}, {"member": "Ti", "note": "Its own record lists a doubt.", "PBEsol": -7.087, "r²SCAN+rVV10": -6.196, "RPBE": -5.911}, {"member": "V", "note": "Its own record lists a doubt.", "PBEsol": -5.96, "r²SCAN+rVV10": -4.942, "RPBE": -4.816}, {"member": "Cr", "note": "Its own record lists a doubt.", "PBEsol": -3.593, "r²SCAN+rVV10": -3.236, "RPBE": -2.73}, {"member": "Mn", "note": "Its own record lists a doubt.", "PBEsol": -3.982, "r²SCAN+rVV10": -3.719, "RPBE": -3.054}, {"member": "Fe", "note": "Its own record lists a doubt.", "PBEsol": -4.691, "r²SCAN+rVV10": -4.272, "RPBE": -3.566}, {"member": "Co", "note": "Its own record lists a doubt.", "PBEsol": -4.402, "r²SCAN+rVV10": -3.816, "RPBE": -3.19}, {"member": "Ni", "note": "Its own record lists a doubt.", "PBEsol": -4.295, "r²SCAN+rVV10": -3.782, "RPBE": -3.196}, {"member": "Cu", "note": "Its own record lists a doubt.", "PBEsol": -3.428, "r²SCAN+rVV10": -3.449, "RPBE": -2.582}, {"member": "Zn", "note": "Its own record lists a doubt.", "PBEsol": -2.002, "r²SCAN+rVV10": -2.099, "RPBE": -1.234}, {"member": "Ge", "note": "Its own record lists a doubt.", "PBEsol": -5.519, "r²SCAN+rVV10": -5.392, "RPBE": -4.568}, {"member": "Y", "note": "Its own record lists a doubt.", "PBEsol": -6.859, "r²SCAN+rVV10": -6.64, "RPBE": -5.719}, {"member": "Zr", "note": "Its own record lists a doubt.", "PBEsol": -8.209, "r²SCAN+rVV10": -7.479, "RPBE": -6.918}, {"member": "Nb", "note": "Its own record lists a doubt.", "PBEsol": -7.668, "r²SCAN+rVV10": -6.825, "RPBE": -6.373}, {"member": "Mo", "note": "Its own record lists a doubt.", "PBEsol": -5.668, "r²SCAN+rVV10": -4.524, "RPBE": -4.334}, {"member": "Ru", "note": "Its own record lists a doubt.", "PBEsol": -5.356, "r²SCAN+rVV10": -4.591, "RPBE": -3.979}, {"member": "Rh", "note": "Its own record lists a doubt.", "PBEsol": -4.954, "r²SCAN+rVV10": -4.167, "RPBE": -3.642}, {"member": "Pd", "note": "Its own record lists a doubt.", "PBEsol": -3.717, "r²SCAN+rVV10": -3.708, "RPBE": -2.685}, {"member": "Ag", "note": "Its own record lists a doubt.", "PBEsol": -2.789, "r²SCAN+rVV10": -2.864, "RPBE": -1.967}, {"member": "In", "note": "Its own record lists a doubt.", "PBEsol": -3.703, "r²SCAN+rVV10": -3.727, "RPBE": -2.873}, {"member": "Sn", "note": "Its own record lists a doubt.", "PBEsol": -5.014, "r²SCAN+rVV10": -4.923, "RPBE": -4.069}, {"member": "Sb", "note": "Its own record lists a doubt.", "PBEsol": -5.002, "r²SCAN+rVV10": -4.771, "RPBE": -3.981}, {"member": "Hf", "note": "Its own record lists a doubt.", "PBEsol": -8.242, "r²SCAN+rVV10": -7.888, "RPBE": -6.921}, {"member": "Ta", "note": "Its own record lists a doubt.", "PBEsol": -8.699, "r²SCAN+rVV10": -8.084, "RPBE": -7.262}, {"member": "W", "note": "Its own record lists a doubt.", "PBEsol": -7.266, "r²SCAN+rVV10": -6.371, "RPBE": -5.911}, {"member": "Re", "note": "Its own record lists a doubt.", "PBEsol": -6.087, "r²SCAN+rVV10": -5.197, "RPBE": -4.596}, {"member": "Os", "note": "Its own record lists a doubt.", "PBEsol": -6.233, "r²SCAN+rVV10": -5.417, "RPBE": -4.742}, {"member": "Ir", "note": "Its own record lists a doubt.", "PBEsol": -5.854, "r²SCAN+rVV10": -5.158, "RPBE": -4.447}, {"member": "Pt", "note": "Its own record lists a doubt.", "PBEsol": -5.228, "r²SCAN+rVV10": -4.956, "RPBE": -4.05}, {"member": "Au", "note": "Its own record lists a doubt.", "PBEsol": -3.373, "r²SCAN+rVV10": -3.466, "RPBE": -2.445}, {"member": "Pb", "note": "Its own record lists a doubt.", "PBEsol": -4.669, "r²SCAN+rVV10": -4.533, "RPBE": -3.745}, {"member": "Bi", "note": "Its own record lists a doubt.", "PBEsol": -4.648, "r²SCAN+rVV10": -4.335, "RPBE": -3.63}], "agreement": {"margin": 0.02, "all methods": {"on_each_member's_sign": {"agree": 44, "disagree": 0}, "on_each_pair's_order": {"agree": 874, "disagree": 55, "too_close_to_tell": 17}}, "r²SCAN+rVV10 against PBEsol": {"on_each_member's_sign": {"agree": 44, "disagree": 0}, "on_each_pair's_order": {"agree": 894, "disagree": 39, "too_close_to_tell": 13}, "mean_difference": 0.386, "mean_absolute_difference_as_percent_of_the_mean_size": 7.8, "mean_absolute_difference_in_changes_between_members_as_percent_of_their_mean_size": 21.0}, "RPBE against PBEsol": {"on_each_member's_sign": {"agree": 44, "disagree": 0}, "on_each_pair's_order": {"agree": 903, "disagree": 31, "too_close_to_tell": 12}, "mean_difference": 1.03, "mean_absolute_difference_as_percent_of_the_mean_size": 19.8, "mean_absolute_difference_in_changes_between_members_as_percent_of_their_mean_size": 15.5}}}]}